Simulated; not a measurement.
{"formula": "Fe2Co3Pt4", "space_group": "C2/m", "property": "magnetocrystalline anisotropy and orbital moments", "method": {"name": "r²SCAN with spin–orbit coupling, in the projected form, by second variation, summed by tetrahedra, without the spins' canting", "program": "dft", "known_error": "On 20 ferromagnetic metals in our tests, given their measured structures and orders, it had the measured easy direction for 16 and the anisotropy constant within a factor of two for 10, but another order can reverse its sign. r²SCAN has no unique form for spins that can tilt. On 60 random magnets with small cells, in the DFT code but with smearing, older PAW data and coarser k-meshes, the spin–orbit part in its multicollinear form, which we trust less, differed from the projected form's by a median of 21%, and had the other sign for 6."}, "notes": ["The anisotropy field is 2K/M, the magnetic hardness is √(K/μ₀M²), and the bound on the energy product is for a coercivity as large as that field.", "With so heavy an element, second variation can be a third off a self-consistent result.", "The anisotropy is for 0 K, and includes the dipolar energy. We haven't tested the orbital moments against measurements.", "An element's sites are numbered as they come in the structure.", "The remaining notes are on the crystal's structure and ground state.", "r²SCAN puts the magnetic metals Cr, Fe and Co too low in energy beside many of their compounds, so one that has been made can seem unstable, most of all where that element is among its competing phases.", "r²SCAN can give a metal moments that are too large, or that the real one lacks, and can choose the wrong order."], "structure": {"cell": {"a": 8.406, "b": 3.85, "c": 7.904, "beta": 109.27}, "sites": [["Fe", "4i", 0.3226, 0, 0.7677], ["Co", "2a", 0, 0, 0], ["Co", "4i", 0.3439, 0, 0.4462], ["Pt", "4i", 0.0171, 0, 0.3365], ["Pt", "4i", 0.3369, 0, 0.1121]], "relaxed_in": "r²SCAN", "starting_structure": "a calculated one from the Alexandria database"}, "values": {"anisotropy_constant_MJ_per_m3": 6.07, "anisotropy_energy_meV_per_magnetic_atom": 0.91, "easy_axis": "[3 0 −1]", "hard_axis": "[0.54 0 1]", "direction_is_clear_of_the_k_point_error": true, "anisotropy_field_T": 11, "magnetic_hardness_parameter": 2.08, "bound_on_the_energy_product_kJ_per_m3": 352, "spin_magnetisation_T": 1.33, "orbital_moments_μB": {"spins along [3 0 −1]": {"Fe": 0.071, "Co1": 0.083, "Co2": 0.066, "Pt1": 0.094, "Pt2": 0.073}, "spins along b": {"Fe": 0.077, "Co1": 0.064, "Co2": 0.076, "Pt1": 0.086, "Pt2": 0.078}}}, "ground_state": {"method": "r²SCAN", "program": "dft", "energy_above_hull_meV_per_atom": 48, "magnetic_order": "ferromagnetic"}, "notes_on_the_results": {"notes": ["Spin–orbit coupling is added to the collinear state by second variation. In r²SCAN the spin moments within atomic spheres are Fe 3.32, Co1 2.14, Co2 2.06, Pt1 0.39, Pt2 0.38 μB. The magnetic atoms are taken to be those of Fe, Co1 and Co2.", "The easiest direction is [3 0 −1]. Spins along b cost 0.91 meV per magnetic atom more, and along [0.54 0 1], the hardest, 1.03. The barrier between the first two is K = 6.07 MJ/m³, to within about 0.17 from the k-points and how they are summed.", "In meV per magnetic atom, the energy along b less that along [3 0 −1] is made of +0.95 from spin–orbit coupling in second variation with smearing, −0.02 from removing the smearing and −0.02 from the dipolar fields between the atoms (without a sample's shape). Half the change in each element's spin–orbit energy is Fe −0.13, Co +0.00, Pt +0.91. That splits what two elements cause together equally between them, and would add up to the first part if second order were exact.", "Orbital moments are means over a site's atoms, projected on orthogonalised (Löwdin) atomic orbitals, in second variation, and positive where parallel to the atom's spin.", "The dipolar part is summed over the spin density of the run without spin–orbit coupling. It leaves out each atom's field on itself, taking an atom to be all the points that lie nearest to it.", "In its projected form, r²SCAN sees the spin density only along the direction that is being tested, so a tilt of the spins away from that direction has no exchange field. Symmetry lets the spins cant when they lie along some of these directions. The projected form leaves out the energy of that canting, which can exceed the whole anisotropy, and reverse its sign.", "The finest k-mesh has 3,240 points. The directions' energies are summed on it by tetrahedra, which have no smearing but converge more slowly with the k-mesh. The density, the spin and orbital moments and the elements' shares have a Gaussian smearing of 0.1 eV. The PAW data and the cutoff, of 627 eV, are the defaults of the DFT code."]}, "run_times": {"this_property": ["r²SCAN single point (9 atoms, 405 k-points, spin-polarised): 62 s on 8 vCPUs (Intel Xeon).", "NumPy and SciPy, dipolar sum over the spin density: 6 s on 8 vCPUs (Intel Xeon).", "r²SCAN single point with force-theorem magnetic anisotropy, continued from the converged state (9 atoms, 405 k-points, 3,240-point k-mesh for the non-self-consistent bands, spin-polarised): 12 min on 8 vCPUs (Intel Xeon).", "Together these used 1.8 vCPU-hours."]}}